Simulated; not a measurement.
{"series": "on amorphous SiO₂ with 4.1 OH per nm²: first a precursor of Si binds at O–H and loses OMe as MeOH; and in this step the grafted group loses OMe as MeOH to another O–H", "what_changes": "the rest of the precursor", "about": "These values are gathered from the members' own records, and the series may have further members that aren't given here. A pair of members is compared in the methods that have both. The methods disagree on it if two put it in opposite orders, each by more than any stated margin, and it's otherwise too close to tell if one is within that margin. Signs are counted likewise. A percentage is null where the mean size is within the margin. Agreement between methods doesn't show that they're right.", "quantities": [{"quantity": "the barrier from the lowest earlier minimum on the surface to the saddle, in eV", "methods_and_checks": ["Plane-wave PAW DFT on slabs in VASP 6.6.1, with no zero-point terms. A learned potential proposed the structures, r²SCAN+rVV10 converged them, and any other method is a single point on those. This sort of step missed our check against measurements. Against 4 measured apparent activation energies, of silanes with silica's OH and of water with Al–CH₃, with zero-point terms added, r²SCAN+rVV10 was off by 0.27 eV on average (31% of their mean size), and too low in 2. On the same structures the error was 0.26 eV (30%) in HSE06-D3(BJ), 0.28 eV (33%) in rev-vdW-DF2, 0.48 eV (56%) in RPBE. Of 5 differences over 0.3 eV between those cases, r²SCAN+rVV10 had the right sign in 3, and was off by 0.45 eV (55%) on average. One reference was measured in supercritical CO₂, and one is our slope through two measured rates. No barrier of a metal precursor, or on a nitride, was checked. As a rough test of energies, one molecule's ligand exchanges in r²SCAN+rVV10 released this share of a whole cycle's measured heat, which includes the film's condensation: 72% for Al₂O₃. These checks, and any counts of repeated searches, are from calculations in our DFT code, another code. On our DFT code's structures for 81 cases, VASP's barriers and energies differed from that code's by a mean 0.016 eV in r²SCAN+rVV10 (1.4% of their mean size), by 0.009 eV or less in HSE06-D3(BJ) and RPBE (under 1%), and by 0.031 eV in rev-vdW-DF2 (3%). In the 38 quickest of 64 cases that were repeated whole, r²SCAN+rVV10's values differed by a median 0.013 eV (1%). But three of those searches ended with another path or site, and had values up to fourfold, or 1.5 eV, apart. RPBE has no dispersion term, so can put a state that dispersion binds, as it does a large adsorbed molecule, far too high. The methods' agreement is therefore also counted without it. A value “on a cluster” is a hybrid's on the slab, corrected to the named method on a cluster that is cut from it, and so isn't independent of that hybrid's."], "members": [{"member": "Si(OMe)₄", "note": "Its first exchange was kept to paired silanols, and so may be at another site than that exchange's own record has. It lies at whichever site of one amorphous patch its own search chose, so a difference from another member can be that of their sites.", "r²SCAN+rVV10": 1.12, "CCSD(T) on a cluster": 1.37, "HSE06-D3(BJ)": 1.27, "rev-vdW-DF2": 1.08, "RPBE": 1.54, "ωB97M-V on a cluster": 1.34}, {"member": "SiMe(OMe)₃", "note": "Its first exchange was kept to paired silanols, and so may be at another site than that exchange's own record has. It lies at whichever site of one amorphous patch its own search chose, so a difference from another member can be that of their sites.", "r²SCAN+rVV10": 1.19, "CCSD(T) on a cluster": 1.42, "HSE06-D3(BJ)": 1.33, "rev-vdW-DF2": 1.12, "RPBE": 1.51, "ωB97M-V on a cluster": 1.39}, {"member": "SiMe₂(OMe)₂", "note": "Its first exchange was kept to paired silanols, and so may be at another site than that exchange's own record has. It lies at whichever site of one amorphous patch its own search chose, so a difference from another member can be that of their sites.", "r²SCAN+rVV10": 1.49, "CCSD(T) on a cluster": 1.68, "HSE06-D3(BJ)": 1.62, "rev-vdW-DF2": 1.42, "RPBE": 1.68, "ωB97M-V on a cluster": 1.64}], "agreement": {"margin": 0.03, "all methods but CCSD(T) on a cluster and RPBE and ωB97M-V on a cluster": {"on_each_member's_sign": {"agree": 3, "disagree": 0}, "on_each_pair's_order": {"agree": 3, "disagree": 0}}, "all methods": {"on_each_member's_sign": {"agree": 3, "disagree": 0}, "on_each_pair's_order": {"agree": 2, "disagree": 0, "too_close_to_tell": 1}}, "HSE06-D3(BJ) against r²SCAN+rVV10": {"on_each_member's_sign": {"agree": 3, "disagree": 0}, "on_each_pair's_order": {"agree": 3, "disagree": 0}, "mean_difference": 0.14, "mean_absolute_difference_as_percent_of_the_mean_size": 11.1, "mean_absolute_difference_in_changes_between_members_as_percent_of_their_mean_size": 5.4}, "rev-vdW-DF2 against r²SCAN+rVV10": {"on_each_member's_sign": {"agree": 3, "disagree": 0}, "on_each_pair's_order": {"agree": 3, "disagree": 0}, "mean_difference": -0.06, "mean_absolute_difference_as_percent_of_the_mean_size": 4.7, "mean_absolute_difference_in_changes_between_members_as_percent_of_their_mean_size": 8.1}, "CCSD(T) on a cluster against r²SCAN+rVV10": {"on_each_member's_sign": {"agree": 3, "disagree": 0}, "on_each_pair's_order": {"agree": 3, "disagree": 0}, "mean_difference": 0.223, "mean_absolute_difference_as_percent_of_the_mean_size": 17.6, "mean_absolute_difference_in_changes_between_members_as_percent_of_their_mean_size": 16.2}, "RPBE against r²SCAN+rVV10": {"on_each_member's_sign": {"agree": 3, "disagree": 0}, "on_each_pair's_order": {"agree": 2, "disagree": 0, "too_close_to_tell": 1}, "mean_difference": 0.31, "mean_absolute_difference_as_percent_of_the_mean_size": 24.5, "mean_absolute_difference_in_changes_between_members_as_percent_of_their_mean_size": 62.2}, "ωB97M-V on a cluster against r²SCAN+rVV10": {"on_each_member's_sign": {"agree": 3, "disagree": 0}, "on_each_pair's_order": {"agree": 3, "disagree": 0}, "mean_difference": 0.19, "mean_absolute_difference_as_percent_of_the_mean_size": 15.0, "mean_absolute_difference_in_changes_between_members_as_percent_of_their_mean_size": 18.9}}}, {"quantity": "the largest rise on the whole way from the reactants to the products, any desorption included, in eV", "methods_and_checks": ["Plane-wave PAW DFT on slabs in VASP 6.6.1, with no zero-point terms. A learned potential proposed the structures, r²SCAN+rVV10 converged them, and any other method is a single point on those. This sort of step missed our check against measurements. Against 4 measured apparent activation energies, of silanes with silica's OH and of water with Al–CH₃, with zero-point terms added, r²SCAN+rVV10 was off by 0.27 eV on average (31% of their mean size), and too low in 2. On the same structures the error was 0.26 eV (30%) in HSE06-D3(BJ), 0.28 eV (33%) in rev-vdW-DF2, 0.48 eV (56%) in RPBE. Of 5 differences over 0.3 eV between those cases, r²SCAN+rVV10 had the right sign in 3, and was off by 0.45 eV (55%) on average. One reference was measured in supercritical CO₂, and one is our slope through two measured rates. No barrier of a metal precursor, or on a nitride, was checked. As a rough test of energies, one molecule's ligand exchanges in r²SCAN+rVV10 released this share of a whole cycle's measured heat, which includes the film's condensation: 72% for Al₂O₃. These checks, and any counts of repeated searches, are from calculations in our DFT code, another code. On our DFT code's structures for 81 cases, VASP's barriers and energies differed from that code's by a mean 0.016 eV in r²SCAN+rVV10 (1.4% of their mean size), by 0.009 eV or less in HSE06-D3(BJ) and RPBE (under 1%), and by 0.031 eV in rev-vdW-DF2 (3%). In the 38 quickest of 64 cases that were repeated whole, r²SCAN+rVV10's values differed by a median 0.013 eV (1%). But three of those searches ended with another path or site, and had values up to fourfold, or 1.5 eV, apart. RPBE has no dispersion term, so can put a state that dispersion binds, as it does a large adsorbed molecule, far too high. The methods' agreement is therefore also counted without it. A value “on a cluster” is a hybrid's on the slab, corrected to the named method on a cluster that is cut from it, and so isn't independent of that hybrid's."], "members": [{"member": "Si(OMe)₄", "note": "Its first exchange was kept to paired silanols, and so may be at another site than that exchange's own record has. It lies at whichever site of one amorphous patch its own search chose, so a difference from another member can be that of their sites.", "r²SCAN+rVV10": 1.12, "CCSD(T) on a cluster": 1.37, "HSE06-D3(BJ)": 1.27, "rev-vdW-DF2": 1.08, "RPBE": 1.54, "ωB97M-V on a cluster": 1.34}, {"member": "SiMe(OMe)₃", "note": "Its first exchange was kept to paired silanols, and so may be at another site than that exchange's own record has. It lies at whichever site of one amorphous patch its own search chose, so a difference from another member can be that of their sites.", "r²SCAN+rVV10": 1.19, "CCSD(T) on a cluster": 1.42, "HSE06-D3(BJ)": 1.33, "rev-vdW-DF2": 1.12, "RPBE": 1.51, "ωB97M-V on a cluster": 1.39}, {"member": "SiMe₂(OMe)₂", "note": "Its first exchange was kept to paired silanols, and so may be at another site than that exchange's own record has. It lies at whichever site of one amorphous patch its own search chose, so a difference from another member can be that of their sites.", "r²SCAN+rVV10": 1.49, "CCSD(T) on a cluster": 1.68, "HSE06-D3(BJ)": 1.62, "rev-vdW-DF2": 1.42, "RPBE": 1.68, "ωB97M-V on a cluster": 1.64}], "agreement": {"margin": 0.03, "all methods but CCSD(T) on a cluster and RPBE and ωB97M-V on a cluster": {"on_each_member's_sign": {"agree": 3, "disagree": 0}, "on_each_pair's_order": {"agree": 3, "disagree": 0}}, "all methods": {"on_each_member's_sign": {"agree": 3, "disagree": 0}, "on_each_pair's_order": {"agree": 2, "disagree": 0, "too_close_to_tell": 1}}, "HSE06-D3(BJ) against r²SCAN+rVV10": {"on_each_member's_sign": {"agree": 3, "disagree": 0}, "on_each_pair's_order": {"agree": 3, "disagree": 0}, "mean_difference": 0.14, "mean_absolute_difference_as_percent_of_the_mean_size": 11.1, "mean_absolute_difference_in_changes_between_members_as_percent_of_their_mean_size": 5.4}, "rev-vdW-DF2 against r²SCAN+rVV10": {"on_each_member's_sign": {"agree": 3, "disagree": 0}, "on_each_pair's_order": {"agree": 3, "disagree": 0}, "mean_difference": -0.06, "mean_absolute_difference_as_percent_of_the_mean_size": 4.7, "mean_absolute_difference_in_changes_between_members_as_percent_of_their_mean_size": 8.1}, "CCSD(T) on a cluster against r²SCAN+rVV10": {"on_each_member's_sign": {"agree": 3, "disagree": 0}, "on_each_pair's_order": {"agree": 3, "disagree": 0}, "mean_difference": 0.223, "mean_absolute_difference_as_percent_of_the_mean_size": 17.6, "mean_absolute_difference_in_changes_between_members_as_percent_of_their_mean_size": 16.2}, "RPBE against r²SCAN+rVV10": {"on_each_member's_sign": {"agree": 3, "disagree": 0}, "on_each_pair's_order": {"agree": 2, "disagree": 0, "too_close_to_tell": 1}, "mean_difference": 0.31, "mean_absolute_difference_as_percent_of_the_mean_size": 24.5, "mean_absolute_difference_in_changes_between_members_as_percent_of_their_mean_size": 62.2}, "ωB97M-V on a cluster against r²SCAN+rVV10": {"on_each_member's_sign": {"agree": 3, "disagree": 0}, "on_each_pair's_order": {"agree": 3, "disagree": 0}, "mean_difference": 0.19, "mean_absolute_difference_as_percent_of_the_mean_size": 15.0, "mean_absolute_difference_in_changes_between_members_as_percent_of_their_mean_size": 18.9}}}, {"quantity": "the reaction energy, in eV", "methods_and_checks": ["Plane-wave PAW DFT on slabs in VASP 6.6.1, with no zero-point terms. A learned potential proposed the structures, r²SCAN+rVV10 converged them, and any other method is a single point on those. This sort of step missed our check against measurements. Against 4 measured apparent activation energies, of silanes with silica's OH and of water with Al–CH₃, with zero-point terms added, r²SCAN+rVV10 was off by 0.27 eV on average (31% of their mean size), and too low in 2. On the same structures the error was 0.26 eV (30%) in HSE06-D3(BJ), 0.28 eV (33%) in rev-vdW-DF2, 0.48 eV (56%) in RPBE. Of 5 differences over 0.3 eV between those cases, r²SCAN+rVV10 had the right sign in 3, and was off by 0.45 eV (55%) on average. One reference was measured in supercritical CO₂, and one is our slope through two measured rates. No barrier of a metal precursor, or on a nitride, was checked. As a rough test of energies, one molecule's ligand exchanges in r²SCAN+rVV10 released this share of a whole cycle's measured heat, which includes the film's condensation: 72% for Al₂O₃. These checks, and any counts of repeated searches, are from calculations in our DFT code, another code. On our DFT code's structures for 81 cases, VASP's barriers and energies differed from that code's by a mean 0.016 eV in r²SCAN+rVV10 (1.4% of their mean size), by 0.009 eV or less in HSE06-D3(BJ) and RPBE (under 1%), and by 0.031 eV in rev-vdW-DF2 (3%). In the 38 quickest of 64 cases that were repeated whole, r²SCAN+rVV10's values differed by a median 0.013 eV (1%). But three of those searches ended with another path or site, and had values up to fourfold, or 1.5 eV, apart. RPBE has no dispersion term, so can put a state that dispersion binds, as it does a large adsorbed molecule, far too high. The methods' agreement is therefore also counted without it. A value “on a cluster” is a hybrid's on the slab, corrected to the named method on a cluster that is cut from it, and so isn't independent of that hybrid's."], "members": [{"member": "Si(OMe)₄", "note": "Its first exchange was kept to paired silanols, and so may be at another site than that exchange's own record has. It lies at whichever site of one amorphous patch its own search chose, so a difference from another member can be that of their sites.", "r²SCAN+rVV10": 0.67, "CCSD(T) on a cluster": 0.67, "HSE06-D3(BJ)": 0.69, "rev-vdW-DF2": 0.65, "RPBE": 0.32, "ωB97M-V on a cluster": 0.69}, {"member": "SiMe(OMe)₃", "note": "Its first exchange was kept to paired silanols, and so may be at another site than that exchange's own record has. It lies at whichever site of one amorphous patch its own search chose, so a difference from another member can be that of their sites.", "r²SCAN+rVV10": 0.68, "CCSD(T) on a cluster": 0.67, "HSE06-D3(BJ)": 0.69, "rev-vdW-DF2": 0.66, "RPBE": 0.29, "ωB97M-V on a cluster": 0.69}, {"member": "SiMe₂(OMe)₂", "note": "Its first exchange was kept to paired silanols, and so may be at another site than that exchange's own record has. It lies at whichever site of one amorphous patch its own search chose, so a difference from another member can be that of their sites.", "r²SCAN+rVV10": 0.81, "CCSD(T) on a cluster": 0.78, "HSE06-D3(BJ)": 0.79, "rev-vdW-DF2": 0.78, "RPBE": 0.33, "ωB97M-V on a cluster": 0.79}], "agreement": {"margin": 0.03, "all methods but CCSD(T) on a cluster and RPBE and ωB97M-V on a cluster": {"on_each_member's_sign": {"agree": 3, "disagree": 0}, "on_each_pair's_order": {"agree": 2, "disagree": 0, "too_close_to_tell": 1}}, "all methods": {"on_each_member's_sign": {"agree": 3, "disagree": 0}, "on_each_pair's_order": {"agree": 1, "disagree": 0, "too_close_to_tell": 2}}, "HSE06-D3(BJ) against r²SCAN+rVV10": {"on_each_member's_sign": {"agree": 3, "disagree": 0}, "on_each_pair's_order": {"agree": 2, "disagree": 0, "too_close_to_tell": 1}, "mean_difference": 0.00333, "mean_absolute_difference_as_percent_of_the_mean_size": 2.3, "mean_absolute_difference_in_changes_between_members_as_percent_of_their_mean_size": 28.6}, "rev-vdW-DF2 against r²SCAN+rVV10": {"on_each_member's_sign": {"agree": 3, "disagree": 0}, "on_each_pair's_order": {"agree": 2, "disagree": 0, "too_close_to_tell": 1}, "mean_difference": -0.0233, "mean_absolute_difference_as_percent_of_the_mean_size": 3.2, "mean_absolute_difference_in_changes_between_members_as_percent_of_their_mean_size": 7.1}, "CCSD(T) on a cluster against r²SCAN+rVV10": {"on_each_member's_sign": {"agree": 3, "disagree": 0}, "on_each_pair's_order": {"agree": 2, "disagree": 0, "too_close_to_tell": 1}, "mean_difference": -0.0133, "mean_absolute_difference_as_percent_of_the_mean_size": 1.9, "mean_absolute_difference_in_changes_between_members_as_percent_of_their_mean_size": 21.4}, "RPBE against r²SCAN+rVV10": {"on_each_member's_sign": {"agree": 3, "disagree": 0}, "on_each_pair's_order": {"agree": 1, "disagree": 0, "too_close_to_tell": 2}, "mean_difference": -0.407, "mean_absolute_difference_as_percent_of_the_mean_size": 56.5, "mean_absolute_difference_in_changes_between_members_as_percent_of_their_mean_size": 92.9}, "ωB97M-V on a cluster against r²SCAN+rVV10": {"on_each_member's_sign": {"agree": 3, "disagree": 0}, "on_each_pair's_order": {"agree": 2, "disagree": 0, "too_close_to_tell": 1}, "mean_difference": 0.00333, "mean_absolute_difference_as_percent_of_the_mean_size": 2.3, "mean_absolute_difference_in_changes_between_members_as_percent_of_their_mean_size": 28.6}}}]}